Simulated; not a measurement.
{"title": "Selective deposition: a molecule's loss from a full layer of OctSH [1-octanethiol] on bare Cu(111), by H₂O [water]", "notation": "A star marks what is bound to the surface. Where an atom or a bond is called the face's, it may be the layer's.", "scope": "Only a few sorts of loss were searched, and “the by-product” is whatever leaves the layer. The co-reactant has to react within the layer. Any that splits elsewhere on the metal and diffuses in is left out. No other isomer of what leaves was searched.", "series": [{"series": "Selective deposition: a molecule's loss from a layer of OctSH [1-octanethiol] on each surface, by H₂O [water]", "what_changes": "the surface"}, {"series": "Selective deposition: a molecule's loss from a layer of each inhibitor on bare Cu(111), by H₂O [water]", "what_changes": "the inhibitor"}, {"series": "Selective deposition: a molecule's loss from a layer of OctSH [1-octanethiol] on bare Cu(111), by each co-reactant", "what_changes": "the co-reactant"}], "method": {"slab": "The slab was cut from the bulk crystal, with 4 atomic layers. The lowest 2 are held at the bulk's places. Its pattern was then repeated in a wider cell. It carries a layer of C₈H₁₇S from OctSH, held by S–Cu bonds (OctSH → C₈H₁₇S* + ½ H₂), with 9 in the cell, or 6.1 per nm². Learned potentials proposed that packing, and it's full by our own criterion. For each sort of loss up to three molecules were tried, from the half that the potential finds better held (or the nearest pairs, for a disulfide), and the easiest is given. A weaker one may go sooner, and the last ones later. For this record DFT relaxed all but the 54 held atoms of the slab's 342 (Cu₁₀₈C₇₂H₁₅₃S₉), in a periodic cell of 13.08 by 13.08 Å at 120° (1.48 nm²) that is 35 Å high.", "dft": "Plane-wave PAW DFT, with a cutoff of 540 eV (around which the plane waves fade out), a 2×2 mesh of k-points shifted from Γ by 0.5 and 0.5 of a step, Gaussian smearing of 0.2 eV and a dipole correction. Each gas is one molecule in a box, at the same cutoff. Structures were converged on r²SCAN+rVV10's own forces, to 0.03 eV/Å unless a doubt says otherwise, by our optimiser, in which a learned potential only chooses the next point. Each energy is then a single point with a search for lower electronic states, magnetic ones included. The values in optB88-vdW, rev-vdW-DF2 and RPBE are such single points on r²SCAN+rVV10's structures, and not those methods' own minima or saddles. RPBE has no dispersion term, so can put a state that dispersion binds, as it does a large adsorbed molecule, far too high.", "search_for_poses": "The bound state is the lowest unreacted one that the searches for reactions met, so only places near the reacting sites were tried.", "search_for_reactions": "The sorts of reaction were chosen by rule, from the molecule's groups and the face's sites. Each was searched with the potential PET-MAD (PET-MAD-S 1.6, learned from r²SCAN without spin), with D3(BJ) added, from many docked starts at a few sites of each kind, by climbing from half-made bonds and by driving them. DFT followed the likeliest paths of the likeliest sorts, going by their tops and by how firmly their products are held. A product is its own path's, and a lower one may lie at another site. A saddle has a negative curvature in DFT, and was followed down on both sides. No barrier was searched for between the gas, the bound state and a path's own start. A lower path, or another reaction altogether, may exist.", "warnings": "The optimiser's points go through the program's interface for dynamics, which can warn of a trajectory's energy whenever the search jumps to an unrelated structure. A real change of electronic state at a given structure shows against its single point, and is then listed as a doubt.", "states": "All of these are r²SCAN+rVV10's, unless a key names another method. An atom's number is its place in the cell, and a bonded neighbour is any atom within about 1.3 times the sum of the covalent radii, which at a saddle can be a mere contact. Energies count from the surface before the step, with any arriving gas far away. An imaginary wavenumber is from DFT's curvature along a direction that the optimiser's model gave, so its size is a lower limit. Where a molecule has no bound empty level, its LUMO is a state of its box. The dipole is the whole cell's, and is positive where its positive end is on top. Lists of vibrations hold the other atoms still, and so can give a smaller imaginary one. Positions are those of the molecule and the atoms that hold it, with the vacuum along +z."}, "known_errors": ["This method's transition states missed our check against measurements: r²SCAN+rVV10 put 18 of 19, mostly of small molecules on silicon and metals, lower against the gas than experiments do, and was off by 0.38 eV on average (76% of their mean size, or 3.7 decades in a rate at 250 °C), and rev-vdW-DF2 by 0.30 eV (59%). A second check judged r²SCAN+rVV10's mean errors by pass marks that we fixed beforehand. Its measurements are mostly of small molecules, and its desorptions mostly of weakly bound ones, near 200 K. The 55 free-energy barriers to desorption from metals were 22% off, mostly too high, which passes, but is no better than guessing one value for all (rev-vdW-DF2 was 30% off, mostly too low, and misses). Without Au and Ag r²SCAN+rVV10's error is 32%, which would miss. The 31 on bare oxides and graphite were 18% off, which passes (rev-vdW-DF2 was 29% off, and misses). The 20 prefactors of desorption were 1.5 decades off, mostly too high, which only just passes, but is no better than guessing one value for all. The 16 free-energy barriers to a first reaction on metals were 26% off, mostly too low, which misses (rev-vdW-DF2 was 26% off, mostly too low, and misses). The 14 free-energy barriers to a layer's decomposition on metals were 51% off, mostly too high, which misses, and is no better than guessing one value for all (rev-vdW-DF2 was 50% off, and misses). The worst was four times too high, in a perfect layer that left its fragments no free site, and 3 more layers gave no value. The 10 chances that a precursor reacts at a collision were 4.2 decades off, too high in 8, which misses, and is no better than guessing one value for all (rev-vdW-DF2 was 4.0 decades off, too high in 8, and misses). About half of those references are our estimates from the dose that saturates a face, whereas the calculation is for its best site. The 12 chances that H₂ or CH₄ reacts at a collision with a metal were 1.6 decades off, too high in 12, which passes (rev-vdW-DF2 was 1.0 decades off, too high in 10, and passes). The 43 full layers' densities were 27% off, which misses. On metals the outcome was right for 42 of 43 molecules that react on heating, and 18 of 27 that leave whole, which misses. Another 5 of its slowest cases hadn't ended. No rate was checked for a precursor of Mo, Ru or Hf, on a native oxide, or for any precursor on a layer.", "Outside the rates, energies are electronic ones, extrapolated to no smearing, with no zero-point, thermal or entropy terms and no spin–orbit coupling. They hold for this slab and coverage, and the slab's size wasn't varied for this case.", "The layer is one small, perfect patch, and its neighbours' rearranging adds noise to every energy. A molecule beside a gap, a step or an earlier loss may go much sooner. One that has made further bonds to the face or to its neighbours, which this layer leaves out, may go much later.", "These are calculated steps on ideal slabs, and no forecast of whether or where a film grows, even where the methods agree. A rule that we built on such steps called 22 of 50 published cases of selective deposition rightly (44%), where always saying “no selectivity” gets 25."], "reactions": [{"sort": "the group's replacement by the co-reactant", "equation": "C₈H₁₇S* + H₂O → OctSH + OH*", "reacting_bonds": {"where_the_path's_search_began": "at a Cu atom bonded to nine Cu and one S, for the first molecule that was tried", "bonds_to_form": ["H344–S169"], "bonds_to_break": ["O343–H344"], "pairs_that_the_search_drew_together": ["O343–Cu87"], "bonds_free_to_break_or_stay": ["S169–Cu87", "S169–Cu91", "S169–Cu92"]}, "outcome": "One saddle was found on the path. The product has a lower form, which a learned potential found and DFT relaxed, and the way to it wasn't calculated.", "doubts": ["Some of these results are doubtful; see the notes after them."], "values": [{"quantity": "energy of the highest saddle, from the reactants apart", "eV": {"r²SCAN+rVV10": 1.14, "optB88-vdW": 1.03, "rev-vdW-DF2": 1.14, "RPBE": 1.99}, "agreement": "The slab's 3 methods with dispersion agree on the sign, and span 0.11 eV, or 10% of r²SCAN+rVV10's value. RPBE, without dispersion, has the same sign as r²SCAN+rVV10."}, {"quantity": "largest rise to a saddle on the path itself, between the two states that give it in r²SCAN+rVV10", "definition": "The energy of the saddle less that of the path's start. That minimum lies above the reactants apart, so the rise from the gas is larger.", "eV": {"r²SCAN+rVV10": 0.83, "optB88-vdW": 0.65, "rev-vdW-DF2": 0.72, "RPBE": 0.75}, "agreement": "The slab's 3 methods with dispersion span 0.18 eV, or 22% of r²SCAN+rVV10's value."}, {"quantity": "reaction energy with all the products on the surface, from the reactants apart", "eV": {"r²SCAN+rVV10": 0.85, "optB88-vdW": 0.77, "rev-vdW-DF2": 0.89, "RPBE": 1.8}, "agreement": "The slab's 3 methods with dispersion agree on the sign, and span 0.12 eV, or 14% of r²SCAN+rVV10's value. RPBE, without dispersion, has the same sign as r²SCAN+rVV10."}, {"quantity": "reaction energy with the by-product in the gas, from the reactants apart", "eV": {"r²SCAN+rVV10": 2.44, "optB88-vdW": 2.65, "rev-vdW-DF2": 2.27, "RPBE": -0.66}, "agreement": "The slab's 3 methods with dispersion agree on the sign, and span 0.38 eV, or 16% of r²SCAN+rVV10's value. RPBE, without dispersion, has the opposite sign to r²SCAN+rVV10."}, {"quantity": "the same, with the product in its settled form", "eV": {"r²SCAN+rVV10": 2.23, "optB88-vdW": 2.46, "rev-vdW-DF2": 2.07, "RPBE": -0.91}, "agreement": "The slab's 3 methods with dispersion agree on the sign, and span 0.39 eV, or 17% of r²SCAN+rVV10's value. RPBE, without dispersion, has the opposite sign to r²SCAN+rVV10."}, {"quantity": "desorption energy of the by-product, which includes the surface's relaxation afterwards, with no barrier searched for", "eV": {"r²SCAN+rVV10": 1.59, "optB88-vdW": 1.87, "rev-vdW-DF2": 1.37, "RPBE": -2.46}, "agreement": "The slab's 3 methods with dispersion agree on the sign, and span 0.50 eV, or 31% of r²SCAN+rVV10's value. RPBE, without dispersion, has the opposite sign to r²SCAN+rVV10."}], "notes": ["Where two minima follow each other on the path, the saddle between them wasn't located. They can differ in conformation or in bonding."], "states": [{"state": "the path's start", "is": "a minimum", "energy_eV": 0.31, "lengths_Å": {"H344–S169": 1.98, "O343–H344": 0.99, "O343–Cu87": 2.27, "S169–Cu87": 3.4, "S169–Cu91": 2.42, "S169–Cu92": 2.33}, "bonded_neighbours_Å": {"Cu87": "9 Cu at 2.49 to 2.57", "Cu91": "S169 2.42, 9 Cu at 2.43 to 2.59", "Cu92": "S169 2.33, 9 Cu at 2.48 to 2.57", "S169": "C168 1.85, Cu92 2.33, Cu96 2.34, Cu91 2.42", "O343": "H345 0.98, H344 0.99", "H344": "O343 0.99"}, "bader_charges_e": {"Cu87": 0.14, "Cu91": 0.08, "Cu92": 0.11, "S169": -0.51, "O343": -1.2, "H344": 0.57, "sum over the atoms from the gas": -0.05}, "work_function_eV": 2.95, "dipole_e_Å": 1.62, "other_bonds_since_the_reactants": "Cu96–S169 formed"}, {"state": "intermediate 1", "is": "a minimum", "energy_eV": 0.36, "lengths_Å": {"H344–S169": 3.26, "O343–H344": 0.98, "O343–Cu87": 2.25, "S169–Cu87": 3.26, "S169–Cu91": 2.31, "S169–Cu92": 2.28}, "other_bonds_since_the_reactants": "Cu96–S169 formed"}, {"state": "the saddle", "is": "a saddle", "energy_eV": 1.14, "lengths_Å": {"H344–S169": 1.38, "O343–H344": 1.64, "O343–Cu87": 2.0, "S169–Cu87": 3.6, "S169–Cu91": 2.38, "S169–Cu92": 3.41}, "angles_deg": {"O343–H344–S169": 140, "Cu87–S169–H344": 55, "Cu91–S169–H344": 79, "Cu92–S169–H344": 96}, "imaginary_wavenumber_per_cm": 48, "bonded_neighbours_Å": {"Cu87": "O343 2.00, 9 Cu at 2.44 to 2.61", "Cu91": "S169 2.38, 9 Cu at 2.44 to 2.60", "Cu92": "9 Cu at 2.45 to 2.54", "S169": "H344 1.38, C168 1.82, Cu91 2.38", "O343": "H345 0.97, Cu87 2.00, Cu86 2.02", "H344": "S169 1.38"}, "bader_charges_e": {"Cu87": 0.2, "Cu91": 0.1, "Cu92": 0.05, "S169": -0.14, "O343": -1.18, "H344": 0.19}, "work_function_eV": 3.01, "dipole_e_Å": 1.58, "other_bonds_since_the_reactants": "Cu86–O343 formed, and Cu86–S143 and Cu98–S221 parted"}, {"state": "the path's end", "is": "a minimum", "energy_eV": 0.85, "lengths_Å": {"H344–S169": 1.36, "O343–H344": 2.19, "O343–Cu87": 1.98, "S169–Cu87": 3.56, "S169–Cu91": 3.18, "S169–Cu92": 2.43}, "bonded_neighbours_Å": {"Cu87": "O343 1.98, 9 Cu at 2.42 to 2.57", "Cu91": "9 Cu at 2.41 to 2.55", "Cu92": "S169 2.43, 9 Cu at 2.46 to 2.57", "S169": "H344 1.36, C168 1.82, Cu92 2.43", "O343": "H345 0.97, Cu87 1.98, Cu86 1.99", "H344": "S169 1.36"}, "bader_charges_e": {"Cu87": 0.2, "Cu91": 0.07, "Cu92": 0.11, "S169": 0.0, "O343": -1.17, "H344": 0.02}, "work_function_eV": 2.95, "dipole_e_Å": 1.63, "other_bonds_since_the_reactants": "Cu86–O343 formed, and Cu86–S143 parted"}, {"state": "the surface after the step", "is": "a minimum", "lengths_Å": {"O343–Cu87": 2.0}, "bonded_neighbours_Å": {"Cu87": "O343 2.00, 9 Cu at 2.45 to 2.58", "Cu91": "O343 2.00, 9 Cu at 2.45 to 2.58", "Cu92": "9 Cu at 2.46 to 2.53, S221 2.67", "O343": "H345 0.96, Cu87 2.00, Cu91 2.00, Cu86 2.08"}, "bader_charges_e": {"Cu87": 0.2, "Cu91": 0.2, "Cu92": 0.07, "O343": -1.2}, "work_function_eV": 3.02, "dipole_e_Å": 1.57, "other_bonds_since_the_reactants": "Cu86–O343, Cu91–O343 and Cu92–S221 formed, and Cu86–S143 and Cu98–S221 parted"}, {"state": "the leaving gas", "is": "a molecule of C₈H₁₈S", "lengths_Å": {"H344–S169": 1.34}, "bonded_neighbours_Å": {"S169": "H344 1.34, C168 1.82", "H344": "S169 1.34"}, "bader_charges_e": {"S169": 0.0, "H344": -0.06}, "homo_lumo_gap_eV": {"r²SCAN+rVV10": 5.36}}, {"state": "the settled product", "bonded_neighbours_Å": {"Cu87": "O343 2.03, 9 Cu at 2.45 to 2.59", "Cu91": "O343 2.03, 9 Cu at 2.45 to 2.59", "Cu92": "O343 2.03, 9 Cu at 2.44 to 2.59", "O343": "H345 0.96, Cu91 2.03, Cu92 2.03, Cu87 2.03"}, "bader_charges_e": {"Cu87": 0.21, "Cu91": 0.21, "Cu92": 0.22, "O343": -1.21}, "work_function_eV": 3.03, "dipole_e_Å": 1.57}], "vibrations_at_its_top": {"method": "r²SCAN+rVV10, harmonic, with imaginary wavenumbers written as negative", "moving_atoms": "C8H19OS", "zero_point_energy_less_the_reactants_eV": 0.01, "wavenumbers_per_cm": [3490, 3121, 3084, 3080, 3046, 3042, 3037, 3024, 3015, 3010, 3008, 3002, 2995, 2993, 2985, 2982, 2978, 2975, 2206, 1495, 1490, 1489, 1481, 1471, 1463, 1459, 1458, 1440, 1397, 1388, 1385, 1370, 1343, 1330, 1328, 1320, 1310, 1291, 1273, 1252, 1233, 1219, 1200, 1143, 1109, 1081, 1077, 1069, 1059, 1026, 1021, 1003, 970, 920, 899, 854, 836, 785, 749, 735, 731, 687, 683, 494, 464, 452, 385, 375, 324, 269, 263, 261, 249, 203, 196, 182, 158, 138, 130, 121, 104, 93, 84, 78, 71, 62, -24]}, "positions_Å": {"the saddle": "Cu86 0.73 1.26 12.18; Cu87 2.94 2.49 12.14; Cu91 2.99 -0.03 12.15; Cu92 5.10 1.24 12.07; C161 3.40 1.13 24.47; C162 4.22 1.16 23.19; C163 3.36 1.20 21.93; C164 4.18 1.24 20.65; C165 3.33 1.27 19.39; C166 4.16 1.28 18.11; C167 3.30 1.18 16.86; C168 4.11 0.99 15.58; S169 3.21 -0.19 14.52; H170 4.04 1.10 25.36; H171 2.75 0.25 24.51; H172 2.76 2.02 24.55; H173 4.88 2.03 23.19; H174 4.88 0.29 23.15; H175 2.70 2.07 21.96; H176 2.70 0.32 21.91; H177 4.84 0.36 20.62; H178 4.85 2.11 20.67; H179 2.67 2.14 19.41; H180 2.67 0.39 19.37; H181 4.80 2.17 18.08; H182 4.85 0.42 18.13; H183 2.63 0.33 16.99; H184 2.65 2.06 16.77; H185 5.08 0.54 15.77; H186 4.28 1.92 15.03; O343 1.75 2.11 13.70; H344 2.15 0.69 14.42; H345 1.39 2.94 14.06"}, "notes_on_the_results": {"doubts": ["Another proposed path, which might be lower, came to nothing in DFT. A fragment took another site first."]}}], "notes_on_the_results": {"doubts": ["No bound state of the whole molecule was found."]}, "run_times": ["r²SCAN+rVV10 relaxation, with the learned potential PET-MAD choosing the steps, 6 runs (318 to 345 atoms): 314 to 1,236 s each on 32 vCPUs (AMD EPYC, Intel Xeon).", "r²SCAN+rVV10 single point, with a search for lower electronic states, 10 runs (318 to 345 atoms): 1,035 to 3,260 s each on 32 vCPUs (AMD EPYC, Intel Xeon).", "r²SCAN+rVV10 relaxation of a molecule in the DFT code, with the learned potential PET-MAD choosing the steps, 2 runs (3 to 27 atoms): 14 to 64 s each on 8 vCPUs (AMD EPYC).", "r²SCAN+rVV10 single point of a molecule in the DFT code, with a search for lower electronic states, 2 runs (3 to 27 atoms): 15 to 65 s each on 8 vCPUs (AMD EPYC).", "search for the step's paths with the learned potential PET-MAD and D3(BJ) (345 atoms): 8,412 s on 32 vCPUs (AMD EPYC).", "r²SCAN+rVV10 search for saddles and their ends in the DFT code, with the learned potential PET-MAD choosing the steps (345 atoms): 31,631 s on 32 vCPUs (Intel Xeon).", "anneals by molecular dynamics, and relaxations with a learned potential, and not DFT (318 atoms): 46 s on one shared H100.", "rev-vdW-DF2 single point, with a search for lower electronic states, 2 runs (318 to 342 atoms): 810 to 2,244 s each on 32 vCPUs (AMD EPYC, Intel Xeon).", "optB88-vdW single point, with a search for lower electronic states, 2 runs (318 to 342 atoms): 688 to 1,269 s each on 32 vCPUs (AMD EPYC, Intel Xeon).", "RPBE single point, with a search for lower electronic states, 2 runs (318 to 342 atoms): 813 to 942 s each on 32 vCPUs (AMD EPYC, Intel Xeon).", "rev-vdW-DF2 single point of a molecule in the DFT code, with a search for lower electronic states, 2 runs (3 to 27 atoms): 9 to 34 s each on 8 vCPUs (AMD EPYC).", "optB88-vdW single point of a molecule in the DFT code, with a search for lower electronic states, 2 runs (3 to 27 atoms): 16 to 38 s each on 8 vCPUs (AMD EPYC).", "RPBE single point of a molecule in the DFT code, with a search for lower electronic states, 2 runs (3 to 27 atoms): 6 to 20 s each on 8 vCPUs (AMD EPYC).", "rev-vdW-DF2 single points on 4 structures in the DFT code, with a search for lower electronic states (345 atoms): 2,798 s on 32 vCPUs (AMD EPYC).", "optB88-vdW single points on 4 structures in the DFT code, with a search for lower electronic states (345 atoms): 2,588 s on 32 vCPUs (AMD EPYC).", "RPBE single points on 4 structures in the DFT code, with a search for lower electronic states (345 atoms): 3,297 s on 32 vCPUs (Intel Xeon).", "r²SCAN+rVV10 force constants by finite differences in the DFT code, 9 runs (318 to 345 atoms): 747 to 8,938 s each on 32 vCPUs (AMD EPYC, Intel Xeon).", "r²SCAN+rVV10 force constants by finite differences in the DFT code, 2 runs (3 to 27 atoms): 57 to 1,535 s each on 8 vCPUs (AMD EPYC)."]}